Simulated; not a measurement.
{"formula": "Cu2Ru3O8", "space_group": "C2/m", "property": "electronic permittivity and Born charges", "method": {"name": "HSE06 perturbation theory, with the ions held, on the structure from r²SCAN, in its magnetic order and averaged over that order's domains", "program": "dft", "known_error": "In our tests of HSE06 on 15 magnetic insulators, beside four in which it gave no value or didn't finish, the electronic permittivity was typically 6% from the measured one, and no crystal's mean error was much over 10%, except in two compounds of Eu, whose values were 20 and 51% too high, but no tested crystal had a moment on a 4d or 5d metal."}, "notes": ["HSE06, or a U, can also open a gap in a crystal that is really a metal, and an insulator's response then doesn't apply to it.", "The indices and the reflectance, at normal incidence, hold well below the gap and above the vibrations, and the polarisability is by Clausius and Mossotti's relation. A single permittivity is a mean over directions, and the single index and the reflectance follow from the mean electronic permittivity. The principal indices are listed lowest first, and the birefringence is their spread.", "Tensors have x along a and y in the plane of a and b, and a Born tensor is that of the atom at its site's listed position, with a row for each direction of the field. An element's sites are numbered in the structure's order.", "The structure's stability wasn't tested in HSE06.", "The remaining notes are on the crystal's structure and ground state.", "r²SCAN binds monovalent Cu in oxides too weakly against divalent Cu and the metal, by about 0.1 eV for each Cu atom in our test against measurement. So it makes Cu₂O unstable against CuO and Cu, though the real one is stable.", "Without a U, r²SCAN can turn an insulating oxide or halide with moments into a metal.", "r²SCAN can give a metal moments that are too large, or that the real one lacks, and can choose the wrong order."], "caution": "Some of these results are doubtful; see the notes after them.", "values": {"electronic_permittivity": 7.79, "refractive_index": 2.79, "principal_refractive_indices": [2.473, 2.823, 3.047], "birefringence": 0.574, "reflectance_below_the_gap": 0.223, "electronic_polarisability_Å3_per_formula_unit": 23.3, "electronic_permittivity_tensor": [[6.12, 0, 0.05], [0, 9.28, 0], [0.05, 0, 7.97]], "born_charges_e": [{"site": "Cu", "mean": 2.32, "tensor": [[2.88, 0, 0.27], [0, 2.39, 0], [0.49, 0, 1.67]]}, {"site": "Ru1", "mean": 4.63, "tensor": [[4.37, 0, -2.05], [0, 4.22, 0], [-1.14, 0, 5.28]]}, {"site": "Ru2", "mean": 3.29, "tensor": [[1.9, 0, 0.32], [0, 3.84, 0], [-0.26, 0, 4.13]]}, {"site": "O1", "mean": -2.26, "tensor": [[-0.87, 0, 0.21], [0, -3.05, 0], [-0.01, 0, -2.84]]}, {"site": "O2", "mean": -1.21, "tensor": [[-1.62, 0, 0.61], [0, -0.88, 0], [0.78, 0, -1.14]]}, {"site": "O3", "mean": -2.23, "tensor": [[-2.24, -0.38, -0.2], [-0.78, -2.21, 0.56], [-0.22, 0.55, -2.24]]}]}, "structure": {"cell": {"a": 9.773, "b": 5.572, "c": 5.264, "beta": 101}, "sites": [["Cu", "4i", 0.2814, 0, 0.9325], ["Ru", "2a", 0, 0, 0], ["Ru", "4h", 0, 0.2812, 0.5], ["O", "4i", 0.0968, 0, 0.3697], ["O", "4i", 0.3734, 0, 0.6202], ["O", "8j", 0.1186, 0.2421, 0.857]], "relaxed_in": "r²SCAN", "starting_structure": "a calculated one from the Open Quantum Materials Database"}, "ground_state": {"method": "r²SCAN", "program": "dft", "energy_above_hull_meV_per_atom": 109, "magnetic_order": "antiferromagnetic"}, "notes_on_the_results": {"notes": ["The crystal has no gap in r²SCAN, and a separate run found one of 1.38 eV in HSE06.", "Where the gap without exact exchange is narrow or closed, as it is here, HSE06's electronic permittivity can be far off.", "The remaining notes are on the crystal's structure and ground state.", "In its magnetic order, a distortion strains the crystal by up to 1.4% and shifts atoms by up to 0.04 Å, which is averaged out in the structure that is given.", "The ground state leaves out spin–orbit coupling, which is strong on Ru, and can change or remove the moments, and with them the order and any gap."]}, "run_times": {"this_property": ["HSE06 single point (26 atoms, 32 k-points, spin-polarised): 1.8 min on 16 vCPUs (AMD EPYC).", "HSE06 DFPT permittivity and Born charges with their ground state (26 atoms, 32 k-points, spin-polarised): 2.1 h on 32 vCPUs (AMD EPYC).", "Together these used 67 vCPU-hours."]}}